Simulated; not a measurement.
{"formula": "Tl3MnCl7", "space_group": "P4/mbm", "property": "magnetic ground state among collinear orders", "method": {"name": "r²SCAN+U+rVV10 (U = 1.7 eV on Mn)", "program": "dft", "known_error": "On oxides and halides with a U in our tests, it told rightly whether a magnet has a net moment or is an antiferromagnet in 158 of 184, missed measured ordered moments by 0.3 μB on average, and gave an order to 10 of 11 that really have none. Its competing phases and elements may have used any of our builds. Put on one zero, their energies agreed within 0.13 meV per atom in nine of ten, but about one magnetic run in fifty ended in another state."}, "notes": ["The moments are spins alone, and a site's is that within a sphere whose radius is about 0.4 of its atom's shortest bond.", "A label such as Cl2 counts that element's sites, in the structure's order.", "The values with spin–orbit coupling rest on a further run, with no atom moved and the spins started along c. All the others leave it out.", "In our tests on five chlorides and bromides, the gap in r²SCAN with a U was up to 1.5 eV too narrow."], "caution": "Some of these results are doubtful; see the notes after them.", "structure": {"cell": {"a": 9.353, "c": 6.682}, "sites": [["Tl", "2a", 0, 0, 0], ["Tl", "4h", 0.176, 0.676, 0.5], ["Mn", "2d", 0, 0.5, 0], ["Cl", "2b", 0, 0, 0.5], ["Cl", "4g", 0.1714, 0.6714, 0], ["Cl", "8k", 0.3798, 0.8798, 0.2464]], "relaxed_in": "r²SCAN+U+rVV10 (U = 1.7 eV on Mn)", "starting_structure": "a calculated one from the Alexandria database"}, "values": {"magnetic_order": "ferromagnetic", "kind_of_order_is_decided_in_this_method": true, "net_moment_μB_per_formula_unit": 3.0, "magnetisation_T": 0.12, "site_moments_μB": {"Mn": 3.18, "Cl2": -0.05, "Cl3": -0.06}, "with_spin_orbit": {"sizes_of_spin_moments_μB": {"Mn": 3.18}, "net_spin_moment_μB_per_formula_unit": 3.0}, "without_it_on_the_same_k_points": {"sizes_of_spin_moments_μB": {"Mn": 3.18}, "net_spin_moment_μB_per_formula_unit": 3.0}, "list_of_orders": [{"order": "parallel spins", "energy_meV_per_magnetic_atom": 0}, {"order": "spins opposed in none of the Mn–Mn pairs at 6.61 Å and half at 6.68 Å", "energy_meV_per_magnetic_atom": 2.8}, {"order": "spins opposed in none of the Mn–Mn pairs at 6.61 Å and all at 6.68 Å", "energy_meV_per_magnetic_atom": 6.2}, {"order": "spins opposed in half of the Mn–Mn pairs at 6.61 Å and none at 6.68 Å", "energy_meV_per_magnetic_atom": 8.5}, {"order": "spins opposed in all of the Mn–Mn pairs at 6.61 Å and all at 6.68 Å", "energy_meV_per_magnetic_atom": 14.1}]}, "ground_state": {"method": "r²SCAN+U+rVV10", "program": "dft", "energy_above_hull_meV_per_atom": 103}, "notes_on_the_results": {"notes": ["By their coarse meshes of k-points, the list's energies can be several meV off.", "This is the lowest state found from seven collinear starts. The list's distances and energies, per Mn, are from rougher runs with fewer k-points, on the structure relaxed from parallel spins. With the two compared states relaxed and with the full k-points, the best other state of short period (spins opposed in none of the pairs at 6.61 Å and all at 6.68 Å) lies 6.2 meV per Mn higher. An order that turns over less often, as with two layers up and two down, or unevenly, as with one spin in four, lies closer to parallel spins, at +3.0 meV per Mn with the full k-points, but isn't counted as the best other state. The list leaves out further states, from +10.0 up."]}}